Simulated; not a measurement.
{"formula": "SnF3", "space_group": "Fm-3m", "property": "Mössbauer parameters", "of": {"nucleus": "119Sn"}, "method": {"name": "r²SCAN", "program": "dft", "known_error": "In our tests its isomer shifts missed 27 measured ones by 0.12 mm/s on average, and its splittings were typically a quarter off, and too large for tin(II)."}, "notes": ["The parameters are for atoms at rest. Velocities are for the γ ray of 23.87 keV. A site's number counts its element's sites in the structure's order.", "The isomer shift is against CaSnO₃ or SnO₂, from the density at the nucleus by a straight line that is fitted to the measured shifts of 27 sites. How well it ranks similar crystals hasn't been tested.", "The values leave out spin–orbit coupling.", "The remaining notes are on the crystal's structure and ground state.", "A real form can lie above another if it is made at high pressure or temperature. DFT can also misrank two forms, as r²SCAN puts rutile above anatase, and hcp Co above bcc.", "The gap of a halide in r²SCAN is typically 25 to 35% too narrow, by our tests."], "caution": "The crystal's structure or ground state is in some doubt; see the notes after the results.", "values": {"sites": {"Sn1": {"isomer_shift_mm_per_s": -0.22, "quadrupole_splitting_mm_per_s": 0}, "Sn2": {"isomer_shift_mm_per_s": 4.62, "quadrupole_splitting_mm_per_s": 0}}, "mean_isomer_shift_mm_per_s": 2.2}, "structure": {"cell": {"a": 8.703}, "sites": [["Sn", "4a", 0, 0, 0], ["Sn", "4b", 0.5, 0.5, 0.5], ["F", "24e", 0.2273, 0, 0]], "relaxed_in": "r²SCAN", "starting_structure": "a calculated one from the Materials Project"}, "ground_state": {"method": "r²SCAN", "program": "dft", "energy_above_hull_meV_per_atom": 36, "magnetic_order": "none"}, "notes_on_the_results": {"notes": ["By Löwdin's projections, Sn1's valence shell holds 0.73 s and 1.19 p electrons; Sn2's valence shell holds 1.91 s and 0.78 p electrons. These counts move charge from anions to cations, so they compare only between sites with like neighbours, and to about 0.03 electron. In a few test crystals an s electron was worth about +3.6 mm/s of shift, and a p electron −0.4.", "The remaining notes are on the crystal's structure and ground state.", "The crystal lies 36 meV per atom above another structure of this formula, one built by analogy with a form of SnGeF₆, in space group C2/c."]}, "run_times": {"this_property": ["r²SCAN single point with electric field gradients (8 atoms, 6×6×6 k-mesh): 5 s on 4 vCPUs (Intel Xeon).", "r²SCAN single point (8 atoms, 6×6×6 k-mesh): 3 s on 4 vCPUs (AMD EPYC).", "Together these used 32 vCPU-seconds."]}}